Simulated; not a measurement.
{"formula": "K2BiPuSe4", "space_group": "P2/m", "property": "magnetic ordering temperature, exchange couplings and magnons", "method": {"name": "r²SCAN linear response, with a classical Monte Carlo", "program": "The DFT code and UppASD 6.0.2", "known_error": "Our tests had too few crystals with such spins to give its error."}, "notes": ["These values belong to the calculated collinear order, which may well not be the real one, and another order would have others.", "The spins are turned slightly, with all the electrons free to relax, and the energy is mapped on E = −Σ J e·e over pairs of unit vectors, so a positive J favours parallel spins.", "The response is on a k-mesh of 128 points, with 92 empty bands and a smearing of 0.05 eV.", "The Curie–Weiss temperature is much rougher than an ordering temperature, and can have the wrong sign where couplings compete.", "With the same couplings, quantum spins S would have mean-field and Curie–Weiss temperatures (S + 1)/S times as large as these classical ones.", "The remaining notes are on the crystal's structure and ground state.", "A partly filled 5f shell has several states in r²SCAN, and a calculation can end in one that is up to 0.1 eV per atom above the lowest, with another gap and another ranking of the magnetic orders.", "r²SCAN puts the filled 5f levels of plutonium too high and the empty ones too low, so the real gap may be much wider than r²SCAN's.", "The ground state's two gaps alone don't show whether spin–orbit coupling has inverted the bands.", "With spin–orbit coupling a gap in r²SCAN+rVV10 is usually too narrow, unless the bands are inverted, so it needn't be nearer the real one than the gap without.", "r²SCAN+rVV10 can choose the wrong magnetic order, or give one to a crystal that really has none."], "caution": "Some of these results are doubtful; see the notes after them.", "values": {"curie_temperature_K": null}, "structure": {"cell": {"a": 7.435, "b": 4.273, "c": 7.954, "beta": 108.15}, "sites": [["K", "1a", 0, 0, 0], ["K", "1e", 0.5, 0.5, 0], ["Bi", "1f", 0, 0.5, 0.5], ["Pu", "1g", 0.5, 0, 0.5], ["Se", "2m", 0.2394, 0, 0.7155], ["Se", "2n", 0.2647, 0.5, 0.2891]], "relaxed_in": "r²SCAN+rVV10", "starting_structure": "a calculated one from the Alexandria database"}, "ground_state": {"method": "r²SCAN+rVV10", "program": "dft", "energy_above_hull_meV_per_atom": 0, "magnetic_order": "ferromagnetic", "kind_of_order_is_decided_in_this_method": false}, "notes_on_the_results": {"notes": ["Because of the f moments of Pu, none of the figures below is given as a value.", "In this calculation it is an insulator. Its spins are Pu 5.01 μB, with what they induce around them. Spin–orbit coupling is left out, and the functional describes the f moments of Pu badly, so what follows may be far from the truth.", "The chief couplings in meV, each with the first atom's number of such neighbours: Pu–Pu +5.14 (2 at 4.27 Å), +0.04 (2 at 8.55 Å), +0.03 (4 at 8.58 Å).", "All of one atom's couplings add up to: Pu +10.5 meV. The model fades them out between 7 and 14 Å, and each sum is of the faded ones, though the chief couplings are given whole.", "In the model this order is stable against every small turn, so no spiral, canting or other order lies lower.", "In a classical Monte Carlo (UppASD) it orders at 6.6 K, against 41 K in mean field. Its couplings of over a twentieth of the strongest join the spins only into chains. The Monte Carlo's figure then rests on what little holds the order together, and on the shape of the sample that was simulated, so it isn't given as a value. Whether and where the real crystal orders would also depend on quantum fluctuations and on the anisotropy, which is left out. The Curie–Weiss temperature is +41 K for these classical spins.", "Magnons, by UppASD's linear spin-wave theory without anisotropy: their band is 8.3 meV wide, and the stiffness D of ħω = Dq² is 2.9 meV Å², the geometric mean of three principal values that run from 0.64 to 39. That is an exchange stiffness A of 0.02 pJ/m.", "In our tests this response put near neighbours' couplings up to about 4 meV too far in favour of the order that it started from. With couplings as weak as these, that can decide whether the order is stable, and raise its temperature and its magnons' energies and speeds.", "The remaining notes are on the crystal's structure and ground state.", "The ground state's moments on plutonium are the spins alone, without the orbital moments that spin–orbit coupling brings. The real moments on plutonium, and their order, may be quite different, or they may vanish.", "The magnetic order is undecided, since the lowest states are too close to rank with confidence.", "The magnetic order is in doubt, since the runs that ranked the orders may have filled the orbitals differently."]}, "run_times": {"this_property": ["r²SCAN single point (8 atoms, 60 k-points, spin-polarised, light settings): 96 s on 4 vCPUs (Intel Xeon).", "r²SCAN single point with exchange couplings (8 atoms, 128 k-points, spin-polarised): 5.3 min on 16 vCPUs (Intel Xeon).", "UppASD, classical Heisenberg Monte Carlo temperature scan with the model's ground state and spin waves (1 spin and 21 couplings per cell, supercells of some thousands of spins): 16 s on 16 vCPUs (AMD EPYC).", "Together these used 95 vCPU-minutes."]}}